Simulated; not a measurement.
{"formula": "Ta3V8Sn", "space_group": "P3m1", "property": "relaxed structure and formation energy", "method": {"name": "r²SCAN", "program": "dft", "known_error": "On alloys and other crystals with few anions or none in our tests, it missed measured formation enthalpies by 0.05 eV per atom and volumes by 1.5% on average. Its competing phases and elements may have used any of our builds. Put on one zero, their energies agreed within 0.13 meV per atom in nine of ten, but about one magnetic run in fifty ended in another state."}, "notes": ["A learned potential took the relaxation's first steps, and DFT finished it. No distortion of lower symmetry was looked for, except any that an order of spins or orbitals brings, so the crystal may be unstable against one.", "The values with spin–orbit coupling rest on a further run, with no atom moved. All the others leave it out.", "The hull is built from a list of measured and predicted phases of these elements, in the same method. Most of those were relaxed by a learned potential and then loosely by DFT, which in a few left the potential's cell as it was.", "In our tests the cohesive energies of 22 transition metals missed by 0.4 eV per atom on average, and a compound carries its elements' errors in proportion.", "The states at the Fermi level are averaged over about 0.1 eV.", "A label such as Ta1 counts that element's sites, in the structure's order.", "The formation energy is relative to bcc Ta, bcc V and grey Sn.", "Our list of phases has no other structure of this formula, so none was compared.", "r²SCAN puts grey tin, the reference for Sn, about 0.1 eV per atom too far below white tin, the metal (against the real difference in Mehl et al., arXiv:2010.07168). So a metal's formation energy can be about 0.1 eV too high for each Sn atom, as our fit to measured intermetallics also finds, with a wide scatter. That changes its energy above the hull only where elemental Sn is a competing phase."], "values": {"formation_energy_eV_per_atom": -0.068, "energy_above_hull_meV_per_atom": 77, "cohesive_energy_eV_per_atom": 5.44, "band_gap_eV": 0.0, "states_at_fermi_level_per_eV_per_atom": 0.87, "unenhanced_sommerfeld_coefficient_mJ_per_K2_per_mol_of_atoms": 2.05, "density_g_per_cm3": 9.81, "volume_Å3_per_atom": 15.07, "magnetic_order": "none", "formation_energy_with_spin_orbit_eV_per_atom": -0.069, "band_gap_with_spin_orbit_eV": 0.0, "states_at_fermi_level_with_spin_orbit_per_eV_per_atom": 0.9, "dimensions_of_bonding": 3, "is_polar": true, "nearest_neighbours_Å": {"V–V": 2.47, "Ta–V": 2.89, "V–Sn": 2.96}, "neighbours": {"Ta1": "12 V (6 at 2.94, 3 at 2.95 and 3 at 3.04 Å), 1 Ta at 3.04 Å and 3 Sn at 3.10 Å", "Ta2": "12 V (3 at 2.91, 6 at 2.94 and 3 at 2.95 Å) and 4 Ta (1 at 3.04 and 3 at 3.07 Å)", "Ta3": "12 V (3 at 2.89, 3 at 2.94 and 6 at 2.95 Å), 3 Ta at 3.07 Å and 1 Sn at 3.13 Å", "V1": "6 V (3 at 2.49 and 3 at 2.52 Å) and 6 Ta (3 at 2.94 and 3 at 2.95 Å) [icosahedron]", "V2": "6 V (3 at 2.51 and 3 at 2.63 Å), 3 Ta at 2.95 Å and 3 Sn at 2.96 Å [icosahedron]", "V3": "6 V at 2.49 to 2.54 Å, 5 Ta (1 at 2.89 and 4 at 2.94 Å) and 1 Sn at 2.99 Å [icosahedron]", "V4": "6 V at 2.47 to 2.63 Å, 4 Ta (1 at 2.91, 2 at 2.95 and 1 at 3.04 Å) and 2 Sn at 2.97 Å [icosahedron]", "Sn": "12 V (3 at 2.96, 6 at 2.97 and 3 at 2.99 Å) and 4 Ta (3 at 3.10 and 1 at 3.13 Å)"}, "lowest_mixture_of_other_formulas": [{"formula": "TaV2", "space_group": "P6_3/mmc", "share_of_atoms": 0.75, "formation_energy_eV_per_atom": -0.136, "structure_is_by_analogy": true}, {"formula": "V2Sn", "space_group": "I4/mmm", "share_of_atoms": 0.25, "formation_energy_eV_per_atom": -0.17, "structure_is_from": "OQMD"}], "energy_above_that_mixture_meV_per_atom": 77}, "structure": {"cell": {"a": 5.028, "c": 8.261}, "sites": [["Ta", "1a", 0, 0, 0], ["Ta", "1a", 0, 0, 0.3675], ["Ta", "1b", "1/3", "2/3", 0.4877], ["V", "1c", "2/3", "1/3", 0.4326], ["V", "1c", "2/3", "1/3", 0.9376], ["V", "3d", 0.4986, 0.5014, 0.1842], ["V", "3d", 0.8365, 0.1635, 0.6748], ["Sn", "1b", "1/3", "2/3", 0.867]], "relaxed_in": "r²SCAN", "before_relaxation": {"source": "a calculated one from the Alexandria database", "space_group": "P3m1", "cell": {"a": 5.051, "c": 8.306}, "sites": [["Ta", "1a", 0, 0, 0], ["Ta", "1a", 0, 0, 0.3672], ["Ta", "1b", "1/3", "2/3", 0.4873], ["V", "1c", "2/3", "1/3", 0.4319], ["V", "1c", "2/3", "1/3", 0.937], ["V", "3d", 0.4981, 0.5019, 0.1845], ["V", "3d", 0.8368, 0.1632, 0.6753], ["Sn", "1b", "1/3", "2/3", 0.8663]]}}, "notes_on_the_results": {"notes": ["The TaV₂ in the mixture lies 15 meV per atom below a measured form, which is in space group Fd-3m (COD 1527465).", "No lower state came from starting with parallel or opposed spins."]}, "run_times": {"relaxation_and_ground_state": ["The learned potential PET-OMat, first guess at the structure, which DFT may not use (12 atoms): 8 s on 4 vCPUs (AMD EPYC).", "r²SCAN single point, 12 runs (12 atoms): from 15 s (240 k-points, light settings) to 38 s (240 k-points, spin-polarised, light settings) on 4 vCPUs (AMD EPYC), summing to 6.1 min.", "r²SCAN single point, 5 runs (spin-polarised, light settings): from 22 s (12 atoms, 240 k-points) to 58 s (24 atoms, 144 k-points) on 16 vCPUs (AMD EPYC), summing to 2.9 min.", "r²SCAN relaxation (12 atoms, 288 k-points, 5 steps): 13 s on 16 vCPUs (AMD EPYC).", "r²SCAN single point with band energies (12 atoms, 288 k-points, bands at 173 k-points): 16 s on 16 vCPUs (AMD EPYC).", "r²SCAN single point with density of states (12 atoms, 144 k-points, 1,152-point k-mesh for the density of states): 14 s on 16 vCPUs (AMD EPYC).", "r²SCAN+SOC single point with density of states (12 atoms, 144 k-points, 1,152-point k-mesh for the density of states): 35 s on 16 vCPUs (AMD EPYC).", "Together these used 93 vCPU-minutes."]}}